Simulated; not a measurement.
{"formula": "BaAlSi", "space_group": "Pnma", "property": "electric field gradients and quadrupole couplings", "method": {"name": "r²SCAN", "program": "dft", "known_error": "In our tests on 74 crystals, 83 quadrupole couplings of various elements lay typically 10% from the measured ones, and within 25% four times in five, though small ones can be far off."}, "notes": ["The gradients are for atoms at rest. Vzz is the tensor's principal value of largest size. A coupling is the size of eQVzz/h, for the isotope's tabulated quadrupole moment Q (Stone, IAEA, INDC(NDS)-0833, 2021)."], "caution": "Some of these results are doubtful; see the notes after them.", "structure": {"cell": {"a": 7.643, "b": 4.242, "c": 10.236}, "sites": [["Ba", "4c", 0.0112, 0.25, 0.1932], ["Al", "4c", 0.122, 0.25, 0.545], ["Si", "4c", 0.2914, 0.25, 0.9311]], "relaxed_in": "r²SCAN", "starting_structure": "a calculated one from the Alexandria database"}, "values": {"sites": {"Ba": {"Vzz_1e21_V_per_m2": 3.29, "asymmetry": 0.36, "isotope": "137Ba", "quadrupole_coupling_size_MHz": 18.8, "highest_NQR_line_MHz": 9.58}, "Al": {"Vzz_1e21_V_per_m2": 1.22, "asymmetry": 0.36, "Vzz_axis": "at 74° to its shortest bond (to Si)", "isotope": "27Al", "quadrupole_coupling_size_MHz": 4.31, "highest_NQR_line_MHz": 1.26}, "Si": {"Vzz_1e21_V_per_m2": 2.74, "asymmetry": 0.4}}}, "ground_state": {"method": "r²SCAN", "program": "dft", "energy_above_hull_meV_per_atom": 33, "magnetic_order": "none"}, "notes_on_the_results": {"notes": ["By Löwdin's projections, Al's p orbital along the axis of Vzz holds 0.71 electrons, and the two across it 0.66 each on average. These counts move charge from anions to cations, so they compare only between sites with like neighbours, and to about 0.03 electron. In our tests an imbalance of under 0.2 electron followed the gradient poorly.", "At Ba and Si, a coarser mesh of k-points may change the gradient by up to a quarter, or by 0.04 × 10²¹ V/m² where it is small.", "The remaining notes are on the crystal's structure and ground state.", "The crystal lies 33 meV per atom above another structure of this formula, one built by analogy with a form of CaAlSi, in space group P-6m2."]}, "run_times": {"this_property": ["r²SCAN single point with electric field gradients, 2 runs (12 atoms): 6 s (270 k-points) and 18 s (600 k-points) on 16 vCPUs (Intel Xeon).", "r²SCAN single point (12 atoms, 270 k-points): 8 s on 16 vCPUs (Intel Xeon).", "Together these used 8.5 vCPU-minutes."]}}